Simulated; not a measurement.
{"formula": "KSr2USe5", "space_group": "Immm", "property": "electric field gradients and quadrupole couplings", "method": {"name": "r²SCAN+rVV10", "program": "dft", "known_error": "In our tests on 74 crystals, none a known magnet or with a U, 83 quadrupole couplings lay typically 10% from the measured ones, but small ones can be far off, and in four salts with nearly degenerate d orbitals Fe's Mössbauer splittings were mostly 1.6 to 3 times too large."}, "notes": ["The gradients are for atoms at rest. Vzz is the tensor's principal value of largest size. A coupling is the size of eQVzz/h, for the isotope's tabulated quadrupole moment Q (Stone, IAEA, INDC(NDS)-0833, 2021). A site's number counts its element's sites in the structure's order.", "Spin–orbit coupling is left out, which can move the gradients at and beside U. In our tests it moved some heavy elements' by next to nothing, and Bi's in Bi₂Se₃ by over half.", "The gradients are those of the magnetic state, whose order, uneven filling of the orbitals or slight distortion can give a site a gradient or an asymmetry that the structure's symmetry forbids. Where it makes a site's atoms differ, the largest is given. An NQR line leaves out the hyperfine field of that order, which would split it.", "The remaining notes are on the crystal's structure and ground state.", "A partly filled 5f shell has several states in r²SCAN, and a calculation can end in one that is up to 0.1 eV per atom above the lowest, with another gap and another ranking of the magnetic orders.", "The ground state's moments on uranium are the spins alone, without the orbital moments that spin–orbit coupling brings. The real moments on uranium, and their order, may be quite different, or they may vanish.", "r²SCAN puts the filled 5f levels of uranium too high and the empty ones too low, so the real gap may be much wider than r²SCAN's.", "With spin–orbit coupling a gap in r²SCAN+rVV10 is usually too narrow, so it needn't be nearer the real one than the gap without.", "r²SCAN+rVV10 can choose the wrong magnetic order, or give one to a crystal that really has none."], "caution": "The crystal's structure or ground state is in some doubt; see the notes after the results.", "structure": {"cell": {"a": 5.288, "b": 7.61, "c": 14.804}, "sites": [["K", "2a", 0, 0, 0], ["Sr", "4j", 0.5, 0, 0.2917], ["U", "2c", 0.5, 0.5, 0], ["Se", "2d", 0.5, 0, 0.5], ["Se", "8l", 0, 0.2414, 0.3638]], "relaxed_in": "r²SCAN+rVV10", "starting_structure": "a calculated one from the Alexandria database"}, "values": {"sites": {"K": {"Vzz_1e21_V_per_m2": 0.87, "asymmetry": 0.72, "Vzz_axis": "along c", "isotope": "39K", "quadrupole_coupling_size_MHz": 1.27, "highest_NQR_line_MHz": 0.688}, "Sr": {"Vzz_1e21_V_per_m2": -3.81, "asymmetry": 0.49, "isotope": "87Sr", "quadrupole_coupling_size_MHz": 28.1, "highest_NQR_line_MHz": 4.59}, "U": {"Vzz_1e21_V_per_m2": null}, "Se1": {"Vzz_1e21_V_per_m2": -2.64, "asymmetry": 0.38}, "Se2": {"Vzz_1e21_V_per_m2": 6.19, "asymmetry": 0.22}}}, "ground_state": {"method": "r²SCAN+rVV10", "program": "dft", "energy_above_hull_meV_per_atom": 115, "magnetic_order": "antiferromagnetic", "kind_of_order_is_decided_in_this_method": false}, "notes_on_the_results": {"notes": ["In 10²¹ V/m², Vzz comes out as −12.8 (asymmetry 0.32) at U. That isn't given as a value, since the f shell may be partly filled, and this calculation can't be relied on for which of its orbitals are filled.", "The remaining notes are on the crystal's structure and ground state.", "The magnetic order is undecided, since the states that were compared may fill their orbitals differently."]}, "run_times": {"this_property": ["r²SCAN+rVV10 single point with electric field gradients (18 atoms, 64 k-points, spin-polarised): 47 s on 16 vCPUs (Intel Xeon)."]}}